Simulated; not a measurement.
{"material": "amorphous Sb₁₇Ge₁₀Te₇₃", "family": "selector and phase-change alloys", "design": {"base": "Te", "second": "Sb", "second_percent": 17, "third": "Ge", "third_percent": 10, "fourth": null, "fourth_percent": 0}, "nominal_atomic_percent": {"Ge": 10.0, "Sb": 17.0, "Te": 73.0}, "method": "One cell of this glass, which learned potentials quenched from the melt and DFT then relaxed. One cell's values scatter about the glass's. The melts were cooled under a load, which was chosen to bring six trial glasses near their measured densities. So fast a quench leaves more disorder than a real glass has, and the composition may really crystallise or unmix. VASP then calculated the cells in r²SCAN+rVV10 at one k-point, without spin. A cell counts as relaxed if no force is over 0.15 eV/Å. A learned potential proposes how the ions follow a strain or a field, and directions in which it slides are pinned. That can leave one cell's modulus a fifth too high. The moduli are Voigt's averages, an upper bound. Neighbours are counted within 0.4 Å of the sum of their covalent radii but not across four-membered rings, and their means are over the atoms. The mean bond length averages each kind of bond's median. The formation energy is from the elements' crystals and molecules, whose runs had their own cutoff and k-meshes, with no correction. The electrons' responses are plain r²SCAN's. The spectrum is of independent electrons on a finer mesh, with the empty bands raised by HSE06's shift. Tauc's line is fitted where α is 100,000 to 400,000 per cm. The index is at 1550 nm, from that spectrum alone. The index leaves out the defects' absorption, below the Tauc gap or under 0.25 eV in r²SCAN. A nearly gapless cell's index can be a fifth from the others'.", "check_against_measurements": {"summary": "Against measurements on chalcogenide films and glasses, this method's mean error, and its root-mean-square error in a change, were: density 3% low and 4% (32 cases, and 1 with no value); Young's modulus 14% low and 20% (32 cases); index 7% high and 11% (18 cases); dielectric constant κ 4% high and 24% (8 cases, and 2 with no value); Tauc gap 22% low and 29% (27 cases). Over amorphous materials of all sorts, they were 1% high and 2% for 50 bond lengths, and 1% high and 13% for 53 coordination numbers. Between like materials the Tauc gap did no better than predicting no change. There were too few cases to judge dielectric constant κ. No formation energy or thermal conductivity was compared.", "properties": {"density": {"bar": "met", "least_change_taken_as_resolved": "10%"}, "Young's modulus": {"bar": "missed, with an error in a change of 20%, against a bar of 13% and 44% for predicting no change", "least_change_taken_as_resolved": "22%"}, "refractive index": {"bar": "missed, with an error in a change of 11%, against a bar of 3.5% and 22% for predicting no change", "least_change_taken_as_resolved": "13%"}, "mean bond length": {"bar": "missed, with an error in a change of 2.7% among films, against a bar of 2% and 22% for predicting no change", "least_change_taken_as_resolved": "4%"}, "mean coordination number": {"bar": "missed, with an error in a change of 13% (15% among films), against a bar of 10% and 69% for predicting no change", "least_change_taken_as_resolved": "17%"}}, "failed": {"Tauc gap, between like materials": "an error in a change of 29%, against a bar of 9% and 24% for predicting no change"}}, "atoms_in_the_cell": {"Ge": 10, "Sb": 18, "Te": 75}, "density_g_per_cm3": 5.745, "youngs_modulus_gpa": 22.964, "mean_coordination": 2.621, "mean_bond_length_angstrom": 2.825, "formation_energy_ev_per_atom": 0.045, "refractive_index": 5.042, "tauc_gap_ev": 0.581, "bulk_modulus_gpa": 17.858, "shear_modulus_gpa": 8.931, "hse06_gap_between_levels_at_gamma_ev": 0.652, "failures": ["It gave no response to a field. The electrons didn't reach self-consistency."], "structure_from_the_learned_potential": {"cubic_cell_side_angstrom": 15.162, "positions_angstrom": {"Ge": [[2.473, 1.073, 8.973], [14.847, 9.532, 12.238], [13.779, 7.703, 1.949], [2.907, 7.803, 7.463], [0.735, 9.883, 6.271], [5.819, 8.822, 15.105], [10.213, 13.533, 6.95], [3.128, 8.966, 12.223], [13.917, 1.731, 3.929], [11.368, 7.398, 12.999]], "Sb": [[3.265, 5.236, 10.127], [8.407, 4.416, 11.893], [1.38, 1.999, 12.81], [2.07, 8.105, 0.874], [0.242, 14.913, 0.887], [12.002, 11.892, 10.959], [10.533, 11.931, 3.154], [7.148, 2.145, 5.316], [8.836, 2.211, 0.073], [9.413, 1.899, 8.491], [13.337, 1.843, 6.624], [7.091, 12.622, 0.701], [6.975, 5.406, 8.161], [4.808, 10.957, 6.293], [6.336, 5.08, 1.289], [2.803, 0.257, 5.324], [1.243, 13.165, 12.083], [0.469, 4.21, 1.078]], "Te": [[5.91, 6.028, 10.873], [11.275, 8.176, 1.73], [10.894, 7.583, 6.328], [9.941, 13.03, 0.371], [0.152, 4.062, 9.399], [7.945, 14.08, 8.078], [6.13, 2.622, 7.964], [5.331, 14.387, 10.994], [0.367, 8.003, 8.014], [5.511, 6.087, 4.191], [1.217, 2.0, 3.009], [7.864, 4.976, 5.206], [0.439, 13.53, 5.393], [14.171, 1.833, 14.486], [15.051, 9.954, 2.248], [2.676, 3.872, 14.549], [2.792, 14.955, 14.029], [13.574, 14.422, 3.064], [12.667, 14.181, 12.565], [1.476, 2.297, 6.902], [8.877, 15.157, 13.109], [4.878, 1.878, 1.789], [10.269, 11.018, 6.272], [10.786, 3.427, 13.265], [4.512, 2.696, 4.457], [6.442, 3.584, 13.9], [1.848, 12.018, 7.353], [7.84, 7.418, 0.648], [13.558, 4.129, 11.555], [10.303, 14.549, 4.51], [9.2, 12.151, 11.607], [12.488, 6.588, 10.783], [2.861, 8.864, 5.036], [11.902, 1.254, 9.744], [9.71, 4.716, 8.977], [6.676, 8.67, 6.902], [0.998, 7.367, 11.627], [1.483, 10.492, 13.884], [7.288, 12.632, 5.64], [2.225, 5.923, 2.74], [3.826, 12.026, 0.586], [11.203, 5.84, 15.111], [4.103, 7.103, 14.071], [8.788, 7.682, 12.44], [13.804, 10.337, 4.812], [4.574, 13.093, 4.163], [12.673, 10.714, 7.713], [4.466, 9.221, 8.94], [3.886, 2.515, 10.698], [8.671, 8.12, 4.774], [14.387, 6.117, 3.977], [3.783, 5.366, 7.297], [7.892, 10.909, 2.992], [12.348, 3.123, 2.334], [3.681, 12.212, 11.014], [12.364, 13.794, 8.556], [14.818, 6.847, 14.849], [2.063, 12.718, 2.817], [0.42, 0.062, 10.207], [9.525, 8.22, 9.785], [13.546, 4.612, 7.214], [6.667, 10.759, 13.659], [13.746, 12.802, 14.744], [4.621, 9.77, 2.08], [10.577, 2.268, 5.751], [11.035, 0.722, 1.367], [7.247, 0.49, 2.084], [7.789, 1.643, 11.054], [15.048, 11.183, 10.235], [4.144, 14.625, 7.772], [11.701, 5.447, 4.704], [6.031, 14.806, 13.73], [12.46, 9.779, 13.428], [8.849, 4.164, 2.216], [8.238, 10.693, 9.486]]}}, "structure_relaxed_by_dft": {"cubic_cell_side_angstrom": 15.34, "positions_angstrom": {"Ge": [[2.345, 1.02, 9.094], [15.023, 9.679, 12.445], [14.069, 7.798, 2.004], [2.714, 7.97, 7.654], [0.613, 10.135, 6.4], [5.987, 8.955, 15.247], [10.289, 13.545, 6.924], [3.161, 9.217, 12.422], [14.103, 1.685, 3.899], [11.544, 7.473, 13.199]], "Sb": [[3.132, 5.253, 10.217], [8.561, 4.531, 12.087], [1.462, 2.014, 12.977], [2.164, 8.208, 0.863], [0.252, 15.067, 0.862], [12.033, 12.142, 10.966], [10.674, 11.873, 3.143], [6.993, 1.796, 5.401], [9.006, 2.214, 0.079], [9.558, 1.899, 8.683], [13.627, 1.922, 6.668], [7.413, 12.784, 0.736], [7.253, 5.444, 8.266], [4.716, 11.363, 6.59], [6.619, 5.244, 1.298], [2.74, 0.329, 5.363], [1.197, 13.228, 12.284], [0.537, 4.304, 1.076]], "Te": [[6.012, 5.869, 10.813], [11.526, 8.086, 1.844], [10.639, 7.465, 6.311], [10.283, 12.904, 0.399], [0.187, 4.257, 9.571], [8.049, 14.306, 8.052], [6.288, 2.756, 8.055], [5.345, 14.569, 11.131], [0.149, 8.237, 8.121], [6.352, 5.956, 4.613], [1.243, 1.965, 3.004], [8.586, 4.174, 5.118], [0.493, 13.774, 5.4], [14.412, 1.901, 14.716], [0.013, 10.047, 2.316], [2.695, 4.028, 14.616], [2.815, 15.128, 14.224], [13.749, 14.548, 3.012], [12.667, 14.416, 12.618], [1.417, 2.33, 7.018], [8.804, 0.144, 13.264], [4.988, 2.339, 1.777], [10.166, 10.951, 6.47], [10.983, 3.485, 13.356], [4.673, 3.166, 4.501], [6.563, 3.752, 14.185], [1.605, 12.307, 7.552], [8.077, 7.606, 0.551], [13.552, 4.02, 11.575], [10.394, 14.475, 4.43], [9.256, 12.451, 11.571], [12.784, 6.648, 11.046], [2.791, 9.15, 5.263], [12.113, 1.165, 9.781], [9.895, 4.715, 9.227], [6.265, 8.844, 7.092], [1.087, 7.55, 11.779], [1.48, 10.65, 14.113], [7.308, 12.789, 5.759], [2.376, 5.997, 2.727], [4.038, 12.125, 0.643], [11.446, 5.838, 15.304], [4.254, 7.293, 14.172], [8.971, 7.8, 12.579], [13.907, 10.523, 4.842], [4.605, 13.194, 4.275], [12.695, 10.711, 7.649], [4.438, 9.281, 9.155], [3.859, 2.529, 10.711], [8.532, 7.927, 4.59], [14.784, 6.215, 4.019], [3.614, 5.522, 7.437], [7.97, 11.016, 2.981], [12.309, 2.976, 2.428], [3.684, 12.386, 11.081], [12.498, 13.866, 8.492], [15.069, 6.9, 15.062], [2.215, 12.821, 2.753], [0.327, 0.031, 10.399], [9.565, 8.473, 9.919], [13.77, 4.717, 7.176], [6.733, 11.016, 13.872], [13.931, 12.997, 14.681], [4.726, 9.798, 2.07], [10.688, 2.068, 5.928], [11.111, 0.557, 1.328], [7.327, 0.868, 2.152], [7.722, 1.788, 11.284], [15.196, 11.319, 10.428], [4.085, 14.87, 7.828], [12.084, 5.557, 4.753], [5.782, 15.072, 13.859], [12.596, 9.848, 13.614], [9.251, 4.422, 2.17], [7.997, 10.735, 9.797]]}}, "run_times": ["melt and quench on a learned NEP in LAMMPS, and an anneal on PET-MAD-S 1.6, 6 runs (97 to 103 atoms): 700 to 1,201 s each on 4 vCPUs (AMD EPYC).", "r²SCAN+rVV10 relaxation in VASP, 5 runs (97 to 103 atoms): 1,228 to 2,811 s each on 16 vCPUs (AMD EPYC, Intel Xeon).", "r²SCAN response to a field in VASP (97 atoms): 3,046 s on 16 vCPUs (AMD EPYC).", "r²SCAN+rVV10 force constants in VASP (97 atoms): 508 s on 16 vCPUs (Intel Xeon).", "r²SCAN+rVV10 elastic constants in VASP, 5 runs (97 to 103 atoms): 1,137 to 2,462 s each on 16 vCPUs (AMD EPYC, Intel Xeon).", "HSE06 levels in VASP, 3 runs (97 to 103 atoms): 203 to 359 s each on 16 vCPUs (AMD EPYC, Intel Xeon).", "r²SCAN optical spectrum in VASP, 3 runs (97 to 103 atoms): 522 to 948 s each on 16 vCPUs (AMD EPYC, Intel Xeon).", "r²SCAN response to a field in VASP, with no result, 2 runs: 118 to 10,647 s each on 16 vCPUs (AMD EPYC)."]}